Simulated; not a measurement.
{"formula": "Sc4FePt3", "space_group": "P4/mmm", "property": "plasma frequency and Fermi velocity", "method": {"name": "r²SCAN", "program": "The DFT code and BoltzTraP2 26.3.1", "known_error": "In our tests on 28 metals, its plasma frequencies missed the measured ones by 13% in the median and were mostly too high, most of all in the magnets Fe and FeSn, at 1.7 and 2.6 times the measured."}, "notes": ["BoltzTraP2 interpolated the bands from 156 irreducible k-points. The sums over the Fermi surface are at 300 K, without spin–orbit coupling. The plasma frequency is Drude's, unscreened. All electrons are taken to have one mean free path λ, which isn't calculated. Correlations that make electrons heavier are left out.", "These are the figures of the magnetic order that is given, and can change much with that order.", "The remaining notes are on the crystal's structure and ground state.", "r²SCAN puts the magnetic metals Cr, Fe and Co too low in energy beside many of their compounds, so one that has been made can seem unstable, most of all where that element is among its competing phases.", "r²SCAN can give a metal moments that are too large, or that the real one lacks, and can choose the wrong order."], "structure": {"cell": {"a": 3.292, "c": 12.83}, "sites": [["Sc", "2g", 0, 0, 0.1213], ["Sc", "2g", 0, 0, 0.3734], ["Fe", "1c", 0.5, 0.5, 0], ["Pt", "1d", 0.5, 0.5, 0.5], ["Pt", "2h", 0.5, 0.5, 0.2514]], "relaxed_in": "r²SCAN", "starting_structure": "a guess, made by putting other elements into a known structure and scaling its cell"}, "values": {"plasma_frequency_eV": 5.66, "rms_fermi_velocity_1e5_m_per_s": 5.59, "resistivity_times_mean_free_path_1e-16_ohm_m2": 9.96, "lowest_plasma_frequency_eV": 4.72, "highest_plasma_frequency_eV": 6.08, "resistivity_times_mean_free_path_along_best_axis_1e-16_ohm_m2": 8.18, "resistivity_times_mean_free_path_along_worst_axis_1e-16_ohm_m2": 17.6, "spin_polarisation_of_current_percent": 29}, "ground_state": {"method": "r²SCAN", "program": "dft", "energy_above_hull_meV_per_atom": 78, "magnetic_order": "ferromagnetic"}, "notes_on_the_results": {"notes": ["The plasma frequency is 6.08 eV in the ab plane and 4.72 along c, with a root mean square of 5.66.", "The resistivity times λ is 8.18 × 10⁻¹⁶ Ω m² in the ab plane and 17.6 along c, with a harmonic mean of 9.96.", "The mean plasma frequency is 4.54 eV for the majority spin and 3.38 eV for the minority spin, which add in squares. In these sums the two spins have 0.26 and 0.43 states per eV and atom, with root-mean-square velocities of 7.31 and 4.22 × 10⁵ m/s. With one relaxation time, the current's spin polarisation is 29%, in favour of the majority spin."]}, "run_times": {"this_property": ["r²SCAN single point with band energies, 3 runs (8 atoms, 968 k-points, spin-polarised): from 18 s (bands at 70 k-points) to 21 s (bands at 320 k-points) on 16 vCPUs (AMD EPYC), summing to 59 s.", "BoltzTraP2, band interpolation and Boltzmann transport, 2 runs (8 atoms, 17 bands): 37 s (156 irreducible k-points) and 39 s (70 irreducible k-points) on 4 vCPUs (AMD EPYC).", "Together these used 21 vCPU-minutes."]}}